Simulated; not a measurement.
{"step": "SiClF3* → SiClF2* + F*", "face": "CsCl-type RuSi(110)", "about": "Part of a network of reactions for the thermal atomic layer deposition of RuSi on itself. The slab was cut from the crystal at rev-vdW-DF2's lattice (a = 2.931 Å), and is 6.3 Å thick, with its lowest 50% of atoms held and Ru and Si outermost. In rev-vdW-DF2 it had the lowest surface energy of 8 endings of 5 low-index faces that aren't polar, each in its smallest cell, at chemical potentials midway between those of the film's equilibria with its two neighbouring solids. In rev-vdW-DF2's tests of this slab with Cl, CO and an adatom, a finer k-mesh than the energies' moved an energy of adsorption by up to 0.03 eV (1.5%), a wider cell (where the site was the same) by 0.02 eV (1.1%), and more held layers by 0.04 eV (2.2%), where the percentages are of those energies' mean size. The film is taken to be this form of the crystal, though it may grow in another, or be amorphous.", "method": "Plane-wave PAW DFT in our DFT code. rev-vdW-DF2 made the structures and vibrations, from starts that learned potentials proposed, and r²SCAN+rVV10, optB88-vdW and RPBE are single points on those structures. optB88-vdW is close kin to rev-vdW-DF2, so their agreement shows little, and RPBE has no dispersion, so it binds large fragments too weakly. A star marks what is adsorbed. Each fragment is alone in its cell on a clean face, where a film that grows is crowded and rough. Energies are electronic, with no zero-point energy unless they say so. The slab is Ru32Si32, with its lowest 32 atoms held, in a cell of 0.97 nm² by 25 Å, with a dipole correction. Its k-mesh is 2×2 shifted for structures and 3×3 for energies, which are extrapolated from a Gaussian smearing of 0.2 eV. Each energy had a search for lower electronic states. rev-vdW-DF2's also tested for a magnet, and the other methods have spin only where it found one. Wavenumbers are with the slab held still, so by the reduced mass the stretch of a bond to one of its atoms is too low, by up to about half where that atom is much the lighter. Reactants and products are each at their lowest found, and apart, from runs that aren't among those timed here. For a metal complex that any cycle doses, a whole silane, H2, O2, O3 and N2O, that is only among the forms in which it lands from the gas. Free molecules and solids were relaxed in rev-vdW-DF2 too, in cells and meshes of their own, and each method has one cutoff for them and the slab. Atoms count as bonded within 1.22 times the sum of their covalent radii plus 0.1 Å, and hollows of different stacking aren't told apart.", "search": "The learned potential PET-MAD began 18 scans and 40 guesses with the bonds half made, and refined the lowest. Another learned potential climbed from 32 copies of the lowest tops. DFT tried 2 of the lowest paths, and a lower one may exist. Moves between sites and conformers are taken to be faster than the step. One calculator jumped between all these structures, which is the likely cause of any warning on its trajectory's energy.", "known_errors": ["Against 15 barriers of small molecules on Ru, Rh, Ir and NiAl, derived from measurements (three are those of functionals that match molecular beams, one of them RPBE), the mean absolute error was 0.41 eV (46% of the mean size) in rev-vdW-DF2, 0.50 (55%) in r²SCAN+rVV10, 0.35 (39%) in optB88-vdW and 0.16 (18%) in RPBE. On average rev-vdW-DF2 put the 7 from the gas 0.56 eV (77%) too low, the 5 splittings on the surface 0.29 eV (31%) too low and the 3 recombinations 0.28 eV (22%) too high. In rev-vdW-DF2, 29 differences between them of over 0.2 eV (0.87 on average) were 58% off, and 86% had the right sign. So rev-vdW-DF2 missed our pass mark (0.2 eV and 25%, with differences under 50% off and 85% right in sign). RPBE met it. Trends between faces are barely tested. No measured case had a halogen, a precursor or a large ligand, or was on Mo or a silicide.", "A random 162 steps were searched again on PET-MAD alone, about three times as hard and from another seed. In rev-vdW-DF2 its top was over 0.1 eV lower (about 14% of a typical barrier) in 24, and that much higher in 11. Only 10 of the lower ones were converged saddles that lead to the products, and those were at most 0.5 eV lower.", "As a test of the program alone, VASP made r²SCAN+rVV10 single points on the same structures for 1099 steps of smaller fragments without spin. Its barriers differed from our DFT code's by a mean 0.004 eV (0.6% of their mean size), and by at most 0.03."], "outcome": "The top is a saddle that was converged on DFT's forces, with a negative curvature along its mode. DFT relaxations from its two sides gave the structures before and after it. Those could stop at 0.05 eV/Å, so either may be a shelf and no true minimum. The saddle's mode hardly changes the reacting F–Si distance, so it's mainly another motion, such as a turn, a slide or an approach to the slab.", "top_above_the_reactants_eV": {"rev-vdW-DF2": 0.84, "r²SCAN+rVV10": 0.96, "optB88-vdW": 0.89, "RPBE": 1.34, "range": "0.50 eV, 50% of their mean size (0.12 eV without RPBE)"}, "top_above_the_free_molecule_eV": {"rev-vdW-DF2": 0.57, "r²SCAN+rVV10": 0.63, "optB88-vdW": 0.54, "RPBE": 1.51, "range": "0.97 eV, 119% of their mean size (0.09 eV without RPBE)", "signs": "agree"}, "reaction_energy_eV": {"rev-vdW-DF2": -0.58, "r²SCAN+rVV10": -0.5, "optB88-vdW": -0.61, "RPBE": -0.22, "range": "0.39 eV, 82% of their mean size (0.11 eV without RPBE)", "signs": "agree"}, "rates": {"about": "By transition-state theory, at kT/h over the highest in free energy of the top and the two sides, with no tunnelling, diffusion or count of equivalent paths. Where two fragments meet, a constant is per site, and is to be multiplied by both coverages. The adsorbate's atoms vibrate harmonically on a rigid slab, with imaginary modes and those under 50 cm⁻¹ raised to that, which understates the entropy of what is loosely bound.", "°C": [200, 300, 400], "forward": {"rev-vdW-DF2_zero_point_change_to_the_top_eV": -0.04, "rev-vdW-DF2_prefactor_over_the_top_at_300_°C_per_s": "4.1e+11", "log10_rate_constant_per_s": {"rev-vdW-DF2": [3.1, 4.6, 5.7], "r²SCAN+rVV10": [1.8, 3.5, 4.7], "optB88-vdW": [2.5, 4.1, 5.2], "RPBE": [-2.3, 0.1, 1.9], "range": [5.4, 4.5, 3.8], "range_without_RPBE": [1.3, 1.1, 1.0]}}, "backward": {"rev-vdW-DF2_zero_point_change_to_the_top_eV": 0.0, "rev-vdW-DF2_prefactor_over_the_top_at_300_°C_per_s": "2.9e+12", "log10_rate_constant_per_s": {"rev-vdW-DF2": [-2.6, 0.0, 1.9], "r²SCAN+rVV10": [-3.1, -0.4, 1.6], "optB88-vdW": [-3.6, -0.8, 1.2], "RPBE": [-4.1, -1.2, 0.8], "range": [1.5, 1.2, 1.1], "range_without_RPBE": [1.0, 0.8, 0.7]}}, "from_the_gas": {"about": "Of an ideal gas that is trapped at every collision, and then either leaves or takes this step, on 15 sites a nm².", "collisions_per_site_and_s_at_10_Pa": [7400.0, 6700.0, 6200.0], "log10_chance_per_collision": {"rev-vdW-DF2": [-10.3, -9.1, -8.2], "r²SCAN+rVV10": [-10.9, -9.6, -8.6], "optB88-vdW": [-10.0, -8.8, -8.0], "RPBE": [-20.3, -17.3, -15.2], "range": [10.3, 8.5, 7.2], "range_without_RPBE": [0.9, 0.8, 0.6]}}}, "in_rev-vdW-DF2": {"apart": {"SiClF3*": "no bond to the slab", "F*": "F to 1 Si", "SiClF2*": "Si to 1 Ru; Cl to 1 Ru"}, "along_the_path": {"before": {"eV_against_the_top_on_the_structures_mesh": -0.84, "parting_F1–Si2_Å": 1.58, "bonded": "no bond to the slab"}, "top": {"eV_against_the_top_on_the_structures_mesh": 0.0, "parting_F1–Si2_Å": 1.66, "bonded": "Si to 1 Ru; Cl to 1 Ru"}, "after": {"eV_against_the_top_on_the_structures_mesh": -1.18, "parting_F1–Si2_Å": 3.03, "bonded": "F to 1 Si; Si to 1 Ru; Cl to 1 Ru"}}, "at_the_top": {"bonds_to_the_slab_Å": {"Si2–Ru(s)": [2.75], "Cl5–Ru(s)": [2.54]}, "own_bonds_Å": {"F1–Si2": 1.66, "Si2–F3": 1.61, "Si2–F4": 1.65, "Si2–Cl5": 2.18}, "bader_charge_e": -0.43, "bader_charges_e": {"F1": -0.86, "Si2": 2.77, "F3": -0.83, "F4": -0.86, "Cl5": -0.64}, "work_function_eV": {"clean": 5.14, "with_it": 5.98}, "d_band_centre_of_the_bonded_atoms_when_clean_eV": -1.33, "largest_move_of_a_slab_atom_Å": 0.11, "wavenumbers_cm-1": "98i 24 54 59 116 119 177 206 265 301 407 417 567 801 825", "structure_Å": "F1 0.00 0.00 2.48; Si2 -1.44 0.81 2.60; F3 -1.23 1.07 4.17; F4 -2.59 2.00 2.49; Cl5 -2.76 -0.92 2.50; Ru(s) -1.13 1.36 -0.08; Ru(s) -2.84 -1.03 -0.04"}}, "notes": ["SiClF3* is taken as it lands from the gas, with no full bond from its Si to the slab. A form with one may be much lower, and may be the one in which it lands on another face.", "In RPBE the reactant lies above the free molecule at this structure, so that method's rates here mean little."], "run_times": ["a search for a fragment's poses with the learned potential PET-MAD (69 atoms): 505 s on 16 vCPUs (Intel Xeon).", "a search for a step's saddles with the learned potential PET-MAD (69 atoms): 1,069 s on 16 vCPUs (AMD EPYC).", "rev-vdW-DF2 search for a saddle and its ends in our DFT code, with the learned potential PET-MAD choosing the steps, 2 runs (69 atoms): 592 to 748 s each on 16 vCPUs (AMD EPYC).", "rev-vdW-DF2 relaxation of a slab in our DFT code (64 atoms): 22 s on 16 vCPUs (AMD EPYC).", "rev-vdW-DF2 single point on a slab in our DFT code, with a search for lower electronic states, 3 runs (64 to 69 atoms): 13 to 171 s each on 16 vCPUs (AMD EPYC).", "r²SCAN+rVV10 single point on a slab in our DFT code, with a search for lower electronic states, 2 runs (64 to 69 atoms): 79 to 206 s each on 16 vCPUs (AMD EPYC, Intel Xeon).", "optB88-vdW single point on a slab in our DFT code, with a search for lower electronic states, 2 runs (64 to 69 atoms): 22 to 31 s each on 16 vCPUs (AMD EPYC).", "RPBE single point on a slab in our DFT code, with a search for lower electronic states, 2 runs (64 to 69 atoms): 19 to 25 s each on 16 vCPUs (AMD EPYC).", "searches for saddles and their ends with a learned potential, and not DFT (69 atoms): 20 s on one shared H100.", "rev-vdW-DF2 force constants of an adsorbate by finite differences in our DFT code (69 atoms): 277 s on 16 vCPUs (AMD EPYC)."]}